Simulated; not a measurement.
{"formula": "CaB2TeO6", "space_group": "R-3", "property": "electric field gradients and quadrupole couplings", "method": {"name": "r²SCAN", "program": "dft", "known_error": "In our tests on 74 crystals, 83 quadrupole couplings of various elements lay typically 10% from the measured ones, and within 25% four times in five, though small ones can be far off."}, "notes": ["The gradients are for atoms at rest. Vzz is the tensor's principal value of largest size. A coupling is the size of eQVzz/h, for the isotope's tabulated quadrupole moment Q (Stone, IAEA, INDC(NDS)-0833, 2021).", "Spin–orbit coupling is left out, which can move the gradients at and beside Te. In our tests it moved some heavy elements' by next to nothing, and Bi's in Bi₂Se₃ by over half.", "The remaining notes are on the crystal's structure and ground state.", "The gap in r²SCAN is typically 20 to 30% too narrow, by our tests.", "With spin–orbit coupling a gap in r²SCAN is usually too narrow, so it needn't be nearer the real one than the gap without."], "caution": "Some of these results are doubtful; see the notes after them.", "values": {"sites": {"Ca": {"Vzz_1e21_V_per_m2": -2.0, "asymmetry": 0.0, "isotope": "43Ca", "quadrupole_coupling_size_MHz": 1.97, "highest_NQR_line_MHz": 0.423}, "B": {"Vzz_1e21_V_per_m2": 2.64, "asymmetry": 0.0, "Vzz_axis": "along c", "isotope": "11B", "quadrupole_coupling_size_MHz": 2.59, "highest_NQR_line_MHz": 1.29}, "Te": {"Vzz_1e21_V_per_m2": 0.82, "asymmetry": 0.0}, "O": {"Vzz_1e21_V_per_m2": -7.1, "asymmetry": 0.96, "isotope": "17O", "quadrupole_coupling_size_MHz": 4.4, "highest_NQR_line_MHz": 1.17}}}, "structure": {"cell": {"a": 4.964, "c": 16.584}, "sites": [["Ca", "3a", 0, 0, 0], ["B", "6c", 0, 0, 0.2437], ["Te", "3b", 0, 0, 0.5], ["O", "18f", 0.0145, 0.2846, 0.2452]], "relaxed_in": "r²SCAN", "starting_structure": "a calculated one from the Open Quantum Materials Database"}, "ground_state": {"method": "r²SCAN", "program": "dft", "energy_above_hull_meV_per_atom": 116, "magnetic_order": "none"}, "notes_on_the_results": {"notes": ["By Löwdin's projections, B's p orbital along the axis of Vzz holds 0.52 electrons, and the two across it 0.64 each on average. These counts move charge from anions to cations, so they compare only between sites with like neighbours, and to about 0.03 electron. In our tests an imbalance of under 0.2 electron followed the gradient poorly.", "Where the asymmetry is near 1, Vzz's sign and axis say little."]}, "run_times": {"this_property": ["r²SCAN single point with electric field gradients (10 atoms, 400 k-points): 8 s on 4 vCPUs (AMD EPYC).", "r²SCAN single point (10 atoms, 400 k-points): 10 s on 4 vCPUs (AMD EPYC).", "Together these used 72 vCPU-seconds."]}}